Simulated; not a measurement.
{"defect": "a dangling bond on Si, backed by two Si and one Ge", "passivant": "OH", "place": "0.8 Å into the Si₀.₅Ge₀.₅ from interface 2, strained Si₀.₅Ge₀.₅(001) under SiO₂", "stack": "SiO₂ on strained Si₀.₅Ge₀.₅(001)", "series": ["one dangling bond's passivants (at H110, a dangling bond on Si, backed by two Si and one Ge) in a stack of SiO₂ on strained Si₀.₅Ge₀.₅(001), by the passivant", "OH on the dangling bonds in a stack of SiO₂ on strained Si₀.₅Ge₀.₅(001)", "OH, at the dangling bond that H110 leaves in a stack of SiO₂ on Si(001) (model 3), and in stacks of the same bonding, by the channel's share of Ge"], "model": "The clean cell has 208 atoms and is 10.9 × 10.9 Å in the plane. It repeats 18 Å of Si₀.₅Ge₀.₅ and 12 Å of amorphous SiO₂, with no vacuum. In the plane the Si₀.₅Ge₀.₅ has r²SCAN's lattice constant of Si (a = 5.444 Å). The alloy is ordered, but its atoms that bond to the film's anions are all Si, and so are those that bear H. Its band edges are those of a 16-atom cell, which in r²SCAN lay within 0.06 eV (about 10% of the gap) of the mean of six random 64-atom ones. The film is one small, fully bonded network of about 2.2 g/cm³, which stands in for the glass. The channel's atoms with one, two and three bonds to O number 2, 5 and 2 at interface 1, and 2, 5 and 0 at interface 2. The cell has the bonds of a model of SiO₂ on Si(001). That is one of 48 networks that were annealed by switching bonds under a model of springs, with six H atoms on chosen sorts of site. The learned potential PET-MAD relaxed the lowest, and r²SCAN chose among eight for a low energy, a clean gap, a small field in the channel and a usual density. The cell was aged until 47 anneals and pushes with PET-MAD proposed nothing that r²SCAN put 0.01 eV lower. r²SCAN then relaxed its atoms and its period. A real interface has many local structures, and this is only one. The disorder of so small a cell leaves a built-in field of about 0.5 V/nm in the film, in HSE06, which shifts its levels with depth.", "method": "Plane-wave PAW DFT in our DFT code, with waves that fade out about a cutoff of 510 eV and end at 561, the one k-point (¼, ¼, ¼) and 0.01 eV of Gaussian smearing. The meta-GGA r²SCAN and the screened hybrid HSE06 each relaxed all the atoms, at a fixed lattice. The learned potential PET-MAD, which knows no charge, relaxed 11 starts of the bare defect and 50 with the passivant, and proposed their forms. Rough neutral single points, and then the relaxed states' orbitals, suggested which charges could be stable with the Fermi level between about -1.6 and 2.5 eV on HSE06's scale below. No charge past ±4 was tried, nor past ±2 in a cell that differs from the clean one only by an O atom or an added H. r²SCAN relaxed the likeliest forms, and any that were built by rule, with the charge +1, 0 or −1 when bare and 0 with the passivant. In each charge that the passivated one held, it also relaxed any new form among the lowest two that another learned potential found from those forms and 32 or more distortions. For the passivated defect that search had two rounds, whose starts and forms are counted together, repeats included. The second had more and other distortions, and handed up to twice as many forms to r²SCAN. HSE06 relaxed the lowest of them, and further starts. Each charge's lowest state was then solved again with a free spin and a search for lower electronic states. A charge counts only if it stays at the defect, and its periodic images are removed by this study's own solution of Komsa and Pasquarello's model for layered dielectrics. The single points are only of the charges that HSE06 holds. So small a cell can't show a shallow level. A layer's band edges are calculated apart, in the same functional on a k-mesh, and lined up by the potential at its inner atoms. They are the bulk material's, and lack a thin layer's confinement, though a monolayer's are those of the lone sheet. A crystal's have r²SCAN's shift from spin–orbit coupling, which nothing else has, and a glass's lie in the tails of its bands. No energy has vibrations or temperature.", "known_errors": "Against 10 measured activation energies of H₂'s reaction with dangling bonds and of the H's loss, with zero-point terms, HSE06 was 0.35 eV off on average (16% of their size). That missed our marks, but beat predicting no change between like cases. The others' mean misses were: HISS 0.36 eV (17%), r²SCAN 0.39 eV (18%). At the Si and Ge of a channel, its barriers counted from H₂ in the gas were on average 0.33 eV too low (21%), and its energies to free an H atom 0.48 eV too high (18%). Some of the measured barriers count from H₂ dissolved in the oxide, which could move that first error by 0.1 eV (6%) either way. Those are all in Si, SiGe, SiC or SiO₂, and no other material's, passivant's or step's energy was checked. r²SCAN's anharmonic X–H stretches were on average 2.6% from 12 measured ones, some of them on free surfaces. That failed our check, as it did no better between like cases than predicting no change. Against 10 measured levels of dangling bonds at Si and SiC under SiO₂, HSE06 was 0.58 eV off on average (28% of the gap). That failed our check, as it did no better between like cases than predicting no change. On Si its +1/0 levels were on average 0.31 eV too low (28%), and its 0/−1 levels 0.13 eV too high (12%). On SiC those of a C adatom over a second-layer C, which may not be the measured centre, were 2.01 eV too high (62%). Against 46 measured levels of main-group defects in bulk crystals, placed in the middle of such stacks' channels, HSE06 gave a value for 43, and was 0.13 eV off on average (7% of the gap). That missed our marks, but beat predicting no change between like cases. Against 24 measured levels of transition metals placed likewise, HSE06 was 0.18 eV off on average (13% of the gap). That passed our check. Against 9 measured levels in insulators, which are less surely assigned, HSE06 gave a value for 7, and was 0.54 eV off on average (8% of the insulator's calculated gap), mostly too low. That missed our marks, but beat predicting no change between like cases. Against 36 measured valence offsets at insulators, HSE06 was 0.73 eV off on average (36% of their size), mostly too low. That missed our marks, but beat predicting no change between like cases. HSE06's isotropic hyperfine couplings were a median of 22% from 9 measured ones. That missed our marks, but beat predicting no change between like cases. This stack's HSE06 barrier for electrons from Si₀.₅Ge₀.₅ into amorphous SiO₂, as a mean over its interfaces, is 0.70 eV (23%) under one laboratory's measurement. A 4×4 k-mesh moved r²SCAN's formation energies of seven defects by up to 0.03 eV (about 1%) in a stack on Si that is 12 Å wide, and a Si vacancy's by 0.18 eV (about 5%) in one of 11 Å. The search for forms had one round unless the method says two, and it can miss a lower one, above all in a glass. After one round, a harder search put some charge over 0.1 eV lower in r²SCAN in 18 of 70 random defects, by 0.55 eV on average (19% of those formation energies) and up to 1.3. After two, a third round did so in 8 of 50 others, by 0.47 eV on average (23% of those formation energies) and up to 1.0. A state with fewer than two unpaired electrons had our DFT code's light search for lower electronic states, and its standard one lowered none of 180 such states. In 139 defects, VASP's r²SCAN levels on the same structures differed by 0.02 eV on average (0.8% of the first layer's HSE06 gap). In 73 cases drawn at random, a wider search from another seed found a passivated form over 0.1 eV lower in r²SCAN for 21, by up to 3.44 eV (74% of its binding energy). In 69 cases, VASP's r²SCAN binding energy on the same structures differed by 0.03 eV on average (0.5%).", "notes": ["The stack was built round an H atom at this site, so a larger passivant may have less room than one that was there as the insulator grew.", "In each charge the search preferred forms in which the passivant stays as a cap on that atom. One with other bonds can be lower.", "Bare: At a level outside the gap of Si₀.₅Ge₀.₅, one of the two charges would in time give its carrier to those bands. It stays at the defect here, since this thin cell's gap is wider or its own atoms hold it.", "With the passivant: No other charge was run, as no form had an orbital at the defect that could take one in that range. This cell can't show a shallow level.", "With the passivant: The defect may have further levels in its own layer's wider gap, since a charge whose orbital lies in the bands of Si₀.₅Ge₀.₅ can't be kept on it here.", "With the passivant: In charge 0 it lies 0.5 Å into the amorphous SiO₂ from interface 2, strained Si₀.₅Ge₀.₅(001) under SiO₂."], "conventions": "Edges, levels and orbitals count from each functional's own valence edge of Si₀.₅Ge₀.₅, where that layer comes nearest to the bare defect. A built-in field makes that edge vary with depth, which moves any energy that changes the charge. A binding energy is what it takes to remove the passivant, and a reaction energy is negative where passivation gives energy off. An energy at an edge or at mid-gap has the Fermi level there in Si₀.₅Ge₀.₅, and each defect in its lowest held charge. Atoms keep their numbers in the clean stack, added ones follow those, and z runs across the layers. Each near atom is at its periodic image nearest the defect, so a bond may cross the cell's edge. An IAO charge is an atom's charge in our DFT code's intrinsic atomic orbitals.", "band_edges_eV": {"HSE06": {"Si₀.₅Ge₀.₅": {"valence": 0.0, "conduction": 0.74}, "amorphous SiO₂": {"valence": -4.68, "conduction": 2.8}}, "HISS": {"Si₀.₅Ge₀.₅": {"valence": 0.0, "conduction": 0.98}, "amorphous SiO₂": {"valence": -5.21, "conduction": 3.33}}, "TASK": {"Si₀.₅Ge₀.₅": {"valence": 0.0, "conduction": 0.72}, "amorphous SiO₂": {"valence": -4.43, "conduction": 4.07}}, "r²SCAN": {"Si₀.₅Ge₀.₅": {"valence": 0.0, "conduction": 0.42}, "amorphous SiO₂": {"valence": -4.05, "conduction": 2.32}}, "G₀W₀ from HSE06, in the bulk crystal, on HSE06's scale, with no like correction to the defect's levels": {"known_error": "G₀W₀'s edges aren't shown to be better than the hybrids'. It has no vertex terms or vibrations, its gap of Si is 1.41 eV, or 26% over the 1.12 measured at room temperature, and a start from r²SCAN made seven crystals' gaps 6 to 15% narrower.", "Si₀.₅Ge₀.₅": {"valence": -0.55, "conduction": 0.43}}}, "binding_energy_eV": {"against a free OH radical": {"with both in charge 0": {"HSE06": 4.44, "HISS": 4.53, "r²SCAN": 4.56}, "at the valence edge": {"HSE06": 4.44, "HISS": 4.53, "r²SCAN": 4.56}, "at mid-gap": {"HSE06": 4.44, "HISS": 4.53, "r²SCAN": 4.55}, "at the conduction edge": {"HSE06": 4.11, "HISS": 4.27, "r²SCAN": 4.34}}}, "reaction_energy_at_mid-gap_eV": {"exchanging atoms with O₂ molecules and H₂ molecules": {"HSE06": -4.05, "HISS": -4.3, "r²SCAN": -4.1}, "from H₂O, giving off 1/2 H₂": {"HSE06": -1.43, "HISS": -1.54, "r²SCAN": -1.61}}, "effect on the gap of Si₀.₅Ge₀.₅": {"bare, it has a deep level in the gap; with the passivant, it is neutral across the gap": ["HSE06", "HISS", "r²SCAN"]}, "lowest_held_charges_as_the_Fermi_level_rises_through_that_gap": {"bare": {"HSE06": ["0", "−1"], "HISS": ["0", "−1"], "TASK": ["0", "−1"], "r²SCAN": ["0", "−1"]}, "passivated": {"HSE06": ["0"], "HISS": ["0"], "r²SCAN": ["0"]}}, "charge_transition_levels_eV": {"bare": {"+1/0": {"HSE06": -0.44, "HISS": -0.41, "TASK": -0.66}, "0/−1": {"HSE06": 0.41, "HISS": 0.72, "TASK": 0.32, "r²SCAN": 0.2}}, "passivated": "No deep level was found."}, "agreement_of_the_functionals": {"spread_of_the_binding_energy_at_mid-gap": "0.11 eV, or 2% of HSE06's binding energy", "all_give_the_reaction_with_the_elements_one_sign": true, "all_give_one_effect_on_the_gap": true}, "bare_at_mid-gap_in_HSE06": [{"charge": "0", "net_spin_moment_mu_B": 1, "atoms": [{"atom": "Si7", "bonds_angstrom": {"Si16": 2.35, "Ge15": 2.381, "Si8": 2.4}, "bond_angles_degrees": [106.2, 108.3, 111.8], "iao_charge": 0.01, "iao_charge_in_the_clean_stack": 0.12}], "largest_move_of_a_host_atom_angstrom": {"within 5 Å": 0.1, "beyond": 0.06}, "hirshfeld_spins": {"Si7": 0.57}, "hyperfine_couplings_MHz": [{"atom": "Si7", "isotope": "Si-29", "isotropic": -310.5, "principal_values": [-448.6, -242.9, -239.9]}, {"atom": "Si23", "isotope": "Si-29", "isotropic": -38.9, "principal_values": [-44.3, -36.7, -35.7]}, {"atom": "Si8", "isotope": "Si-29", "isotropic": -22.0, "principal_values": [-33.9, -17.1, -15.1]}, {"atom": "Ge24", "isotope": "Ge-73", "isotropic": -19.0, "principal_values": [-21.0, -18.4, -17.7]}], "localised_orbitals": [{"eV": 0.74, "spin": "down", "filling": 0.0, "share_on_the_near_atoms": 0.71, "largest_shares": {"Si7": 0.38, "Si8": 0.07}}], "included_correction_for_periodic_images_eV": 0.0}], "passivated_in_HSE06": [{"charge": "0", "net_spin_moment_mu_B": 0, "atoms": [{"atom": "O209", "bonds_angstrom": {"H210": 0.961, "Si7": 1.651}, "bond_angles_degrees": [114.7], "iao_charge": -0.81}, {"atom": "H210", "bonds_angstrom": {"O209": 0.961}, "iao_charge": 0.41}, {"atom": "Si7", "bonds_angstrom": {"O209": 1.651, "Ge15": 2.38, "Si16": 2.39, "Si8": 2.404}, "bond_angles_degrees": [101.1, 106.8, 107.5, 108.3, 109.7, 122.6], "iao_charge": 0.58, "iao_charge_in_the_clean_stack": 0.12}], "new_bonds_angstrom": {"Si7–O209": 1.65, "O209–H210": 0.96}, "largest_move_of_a_host_atom_angstrom": {"within 5 Å": 0.15, "beyond": 0.07}, "included_correction_for_periodic_images_eV": 0.0, "near_atoms_angstrom": {"O209": [-0.34, -0.16, -0.34], "H210": [0.29, 0.28, -0.92], "Si7": [0.05, -0.12, 1.26], "Si8": [1.72, 1.61, 1.29], "O185": [1.9, 2.04, -0.32], "O186": [-0.41, -2.44, -1.77], "Ge15": [-1.84, 0.71, 2.46], "O175": [-2.22, -2.3, 0.17], "O146": [2.16, -1.67, -1.81], "Si16": [0.84, -2.03, 2.45], "Si128": [-1.96, -2.22, -1.44], "O167": [-2.59, -0.86, -2.04], "O170": [-1.11, 2.5, -2.12], "Si116": [0.98, -2.53, -2.56], "O161": [-2.91, 2.54, -0.2], "O159": [-0.06, 0.68, -3.85], "Si140": [-1.14, 1.87, -3.62], "Si14": [0.82, 3.31, 2.63], "O194": [0.76, -1.86, -4.02], "Si23": [-0.58, 2.04, 3.98], "Ge24": [2.23, -0.74, 3.9]}}], "hydrogen's_vibrations_in_r²SCAN": {"charge": "0", "stretches_with_only_that_bond's_atoms_moving_per_cm": [{"bond": "O209–H210", "length_angstrom": 0.965, "with_H": {"harmonic": 3774, "anharmonic_fundamental": 3601}, "with_D": {"harmonic": 2747, "anharmonic_fundamental": 2655}}]}, "run_times": ["r²SCAN relaxation in our DFT code, 13 runs (207 to 209 atoms): 57 to 221 s each on 16 vCPUs (AMD EPYC, Intel Xeon).", "search of the defect's forms with the learned potential PET-MAD, 3 runs (207 to 209 atoms): 177 to 378 s each on 16 vCPUs (AMD EPYC).", "r²SCAN single point with a search for lower states in our DFT code, 7 runs (207 to 209 atoms): 113 to 323 s each on 16 vCPUs (AMD EPYC).", "r²SCAN rough single points on the proposed forms in our DFT code, 2 runs (207 to 209 atoms): 33 to 109 s each on 16 vCPUs (AMD EPYC, Intel Xeon 6975P-C).", "HSE06 relaxation in our DFT code, 2 runs (208 to 209 atoms): 292 to 307 s each on 16 vCPUs (AMD EPYC).", "HSE06 single point with a search for lower states in our DFT code, 3 runs (207 to 208 atoms): 31 to 39 s each on one H200.", "HSE06 relaxation in our DFT code (207 atoms): 25 s on one H200.", "HSE06 relaxation in our DFT code, 2 runs (207 atoms): 15 to 22 s each on one H100.", "HSE06 single point with a search for lower states in our DFT code (207 atoms): 37 s on one H100.", "HISS single point with a search for lower states in our DFT code, 3 runs (207 to 208 atoms): 53 to 64 s each on one H100.", "HISS single point with a search for lower states in our DFT code (207 atoms): 49 s on one H200.", "TASK single point with a search for lower states in our DFT code, 4 runs (207 to 208 atoms): 99 to 520 s each on 16 vCPUs (AMD EPYC).", "relaxations with a learned potential, and not DFT, 2 runs (209 atoms): 5 to 9 s each on one shared H100.", "HSE06 single point with a search for lower states in our DFT code (209 atoms): 560 s on 32 vCPUs (AMD EPYC).", "HISS single point with a search for lower states in our DFT code (209 atoms): 605 s on 32 vCPUs (AMD EPYC).", "r²SCAN displacements of hydrogen in our DFT code (209 atoms): 199 s on 16 vCPUs (AMD EPYC)."]}